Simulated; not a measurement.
{"formula": "Ba(AsF6)F", "space_group": "P-1", "property": "point defect", "of": {"defect": "La on Ba's site"}, "method": {"name": "HSE06 supercell at one k-point, with the atoms held where r²SCAN left them after a search in PBEsol, and corrected for its size", "program": "VASP 6.6.1, with our DFT code for the band gap and the permittivities, and pydefect 0.10.1 for the correction"}, "notes": ["Charges from +1 to −1 were calculated, in a supercell of 90 atoms whose images lie 10.9 Å apart. There, at one mean-value k-point, away from Γ, VASP relaxed eleven defect structures with PBEsol, and then, with r²SCAN, the best at each charge that the defect held. A relaxation stops, often at its first step in the second functional, once it is predicted to gain under 4 meV more in the first or 8 meV in the second, and that gain is counted. One that runs out of steps may have up to 50 meV left. The size correction (after Kumagai and Oba) uses a static permittivity of 6.8 to 8.1 by axis.", "Where La has a partly filled d or f shell, its levels are less sure, since its structures and spins come from semilocal functionals, and a hybrid too can misplace such a shell.", "This La has its usual valence at a charge of +1, so at −1 the last electrons may be trapped on the host's atoms beside it. Only the nearest neighbours are listed, so longer bonds may be left out.", "The remaining notes are on the crystal's structure and ground state.", "The gap of a halide in r²SCAN is typically 25 to 35% too narrow, by our tests."], "caution": "Some of these results are doubtful; see the notes after them.", "values": {"host_band_gap_eV": 6.39, "stable_charges": [1, -1], "transition_levels": [{"charges": "+1/-1", "above_valence_band_eV": 4.24, "below_conduction_band_eV": 2.15}]}, "structure": {"cell": {"a": 4.75, "b": 7.469, "c": 7.633, "alpha": 106.83, "beta": 102.17, "gamma": 90.23}, "sites": [["Ba", "2i", 0.1691, 0.3368, 0.2783], ["As", "2i", 0.3543, 0.1872, 0.7902], ["F", "2i", 0.0882, 0.0642, 0.846], ["F", "2i", 0.1305, 0.1816, 0.5783], ["F", "2i", 0.212, 0.3956, 0.9007], ["F", "2i", 0.2851, 0.5809, 0.5994], ["F", "2i", 0.3776, 0.6884, 0.2565], ["F", "2i", 0.4258, 0.7995, 0.9905], ["F", "2i", 0.4899, 0.977, 0.6895]], "relaxed_in": "r²SCAN", "starting_structure": "a guess, made by putting other elements into another crystal's structure, and relaxing or resizing it with learned potentials"}, "ground_state": {"method": "r²SCAN", "program": "our DFT code", "energy_above_hull_meV_per_atom": 0, "magnetic_order": "none"}, "notes_on_the_results": {"notes": ["VASP then ran HSE06 on three of the defect's structures and on the perfect cell, with the atoms held. Those are the states that were stable in r²SCAN or might become so, with any other spin that lay lowest in PBEsol but that neither of the two could hold, and the hybrid hasn't tested any other charge. The valence-band top is the perfect cell's highest level, moved by r²SCAN's step from its k-point to the true top, and the gap of 6.4 eV is HSE06's by our DFT code.", "As the Fermi level rises through the gap, the defect's charge goes from +1 to −1. (+1/−1) lies 4.24 eV above the valence-band top and 2.15 eV below the conduction-band bottom. It takes more than one electron at once (negative U), and there the charge 0 lies 0.56 eV higher.", "Counting from the valence-band top, the study from r²SCAN's energies, in the same gap, has (+1/0) at 3.65 eV; (0/−1) unsettled at 4.67 eV. That study's energy at a charge of 0 isn't plain r²SCAN's, whose self-interaction tends to spread a carrier. The trapped electron's energy is taken from its orbital, as calculated in the same structure without that carrier. Not all of that study's levels are settled.", "At a charge of +1, it has 10 F at 2.26 to 3.24 Å, where Ba had 10 F at 2.54 to 3.09 Å. At a charge of −1, it has 9 F at 2.10 to 3.03 Å, where Ba had 10 F at 2.54 to 3.09 Å (of which 1 F is now 3.25 Å away), and one F atom has moved 0.9 Å towards the defect's site.", "At a charge of −1, HSE06 leaves a force of 0.8 eV/Å, net of any in the perfect cell, on an atom, so that state might gain up to some tenths of an eV by relaxing. With self-interaction taken out, the study in r²SCAN traps an electron 2.74 eV from the conduction-band bottom, at a charge of 0. Methods can differ by half an eV or more on such a carrier, even on one structure.", "HSE06 often makes so wide a gap too narrow, by a few tenths of an eV or, in the widest, by over 2 eV, so levels may lie further from one edge or both than is given, and one just inside the true gap may be missed."], "on_the_method": {"known_error": "Twenty donors' levels were 0.13 eV from measured ones on average, but the eight deeper than 0.1 eV were 0.3 off and the worst 1.2."}}, "run_times": {"this_property": ["Our DFT code, r²SCAN single point (18 atoms, 45 k-points): 18 s on 4 vCPUs (AMD EPYC).", "Our DFT code, HSE06 single point with band energies (18 atoms, 24 k-points, bands at 3 k-points): 83 s on 16 vCPUs (AMD EPYC).", "Our DFT code, r²SCAN single point with band energies (18 atoms, 72 k-points, bands at 4 k-points): 8 s on 16 vCPUs (AMD EPYC).", "Our DFT code, r²SCAN DFPT Γ-point phonons, permittivity and Born charges with their ground state (18 atoms, 45 k-points, further k-points of its own for the field's response): 59 s on 16 vCPUs (AMD EPYC).", "pydefect, finite-size charge corrections, 20 runs: 2 to 4 s each on 4 vCPUs, summing to 53 s.", "Its runs, timed or not, include those on the perfect crystal, and the semilocal search for the defect's structures."]}}